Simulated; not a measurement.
{"formula": "Ca2Ni2Al3", "space_group": "C2/m", "property": "Bader charges", "method": {"name": "r²SCAN, with Bader's analysis of the density", "program": "our DFT code", "known_error": "In our tests on over 100 crystals, our DFT code's and VASP's mean charges of an element differed by 0.01 e in the median, and by about 0.3 e at most, in perchlorates, where our DFT code's match a calculation with all the electrons."}, "notes": ["Sites are numbered by element in the order of the structure's list, and are given only where an element's atoms differ by 0.05 e or more.", "A Bader charge is not an oxidation state: in a salt it's usually smaller, and in an alloy it also counts how the atoms share the space.", "Our own script averages the atoms' charges, and gives any maximum of the density on a bond between two like atoms of a non-metal or metalloid to those atoms.", "Electrons between the atoms, as in an electride, count as an atom's unless the density has a maximum there."], "structure": {"cell": {"a": 10.523, "b": 4.029, "c": 7.128, "beta": 119.88}, "sites": [["Ca", "4i", 0.3612, 0, 0.2305], ["Ni", "4i", 0.3801, 0, 0.7978], ["Al", "2a", 0, 0, 0], ["Al", "4i", 0.1546, 0, 0.4369]], "relaxed_in": "r²SCAN", "starting_structure": "a calculated one from the Alexandria database"}, "values": {"mean_charges_e": {"Ca": 1.31, "Ni": -2.47, "Al": 0.77}, "charges_of_unlike_sites_e": {"Al1": 1.04, "Al2": 0.64}, "mean_basin_volumes_Å3": {"Ca": 14.7, "Ni": 27.4, "Al": 15.6}}, "ground_state": {"method": "r²SCAN", "program": "our DFT code", "energy_above_hull_meV_per_atom": 21, "magnetic_order": "none"}, "run_times": {"this_property": ["Our DFT code, r²SCAN single point with Bader charges (7 atoms, 672 k-points): 26 s on 4 vCPUs (AMD EPYC)."]}}